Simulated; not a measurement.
{"material": "amorphous As₄₀Se₆₀", "family": "selector and phase-change alloys", "design": {"base": "Se", "second": "As", "second_percent": 40, "third": null, "third_percent": 0, "fourth": null, "fourth_percent": 0}, "nominal_atomic_percent": {"As": 40.0, "Se": 60.0}, "method": "One cell of this glass, which learned potentials quenched from the melt and DFT then relaxed. One cell's values scatter about the glass's. The melts were cooled under a load, which was chosen to bring six trial glasses near their measured densities. So fast a quench leaves more disorder than a real glass has, and the composition may really crystallise or unmix. VASP then calculated the cells in r²SCAN+rVV10 at one k-point, without spin. A cell counts as relaxed if no force is over 0.15 eV/Å. A learned potential proposes how the ions follow a strain or a field, and directions in which it slides are pinned. That can leave one cell's modulus a fifth too high. The moduli are Voigt's averages, an upper bound. Neighbours are counted within 0.4 Å of the sum of their covalent radii but not across four-membered rings, and their means are over the atoms. The mean bond length averages each kind of bond's median. The formation energy is from the elements' crystals and molecules, whose runs had their own cutoff and k-meshes, with no correction. The electrons' responses are plain r²SCAN's. The spectrum is of independent electrons on a finer mesh, with the empty bands raised by HSE06's shift. Tauc's line is fitted where α is 100,000 to 400,000 per cm. The index is at 1550 nm, from that spectrum alone. The index leaves out the defects' absorption, below the Tauc gap or under 0.25 eV in r²SCAN. A nearly gapless cell's index can be a fifth from the others'.", "check_against_measurements": {"summary": "Against measurements on chalcogenide films and glasses, this method's mean error, and its root-mean-square error in a change, were: density 3% low and 4% (32 cases, and 1 with no value); Young's modulus 14% low and 20% (32 cases); index 7% high and 11% (18 cases); dielectric constant κ 4% high and 24% (8 cases, and 2 with no value); Tauc gap 22% low and 29% (27 cases). Over amorphous materials of all sorts, they were 1% high and 2% for 50 bond lengths, and 1% high and 13% for 53 coordination numbers. Between like materials the Tauc gap did no better than predicting no change. There were too few cases to judge dielectric constant κ. No formation energy or thermal conductivity was compared.", "properties": {"density": {"bar": "met", "least_change_taken_as_resolved": "10%"}, "Young's modulus": {"bar": "missed, with an error in a change of 20%, against a bar of 13% and 44% for predicting no change", "least_change_taken_as_resolved": "22%"}, "refractive index": {"bar": "missed, with an error in a change of 11%, against a bar of 3.5% and 22% for predicting no change", "least_change_taken_as_resolved": "13%"}, "mean bond length": {"bar": "missed, with an error in a change of 2.7% among films, against a bar of 2% and 22% for predicting no change", "least_change_taken_as_resolved": "4%"}, "mean coordination number": {"bar": "missed, with an error in a change of 13% (15% among films), against a bar of 10% and 69% for predicting no change", "least_change_taken_as_resolved": "17%"}}, "failed": {"Tauc gap, between like materials": "an error in a change of 29%, against a bar of 9% and 24% for predicting no change"}}, "atoms_in_the_cell": {"As": 40, "Se": 60}, "density_g_per_cm3": 4.419, "youngs_modulus_gpa": 16.42, "mean_coordination": 2.4, "mean_bond_length_angstrom": 2.425, "formation_energy_ev_per_atom": -0.038, "bulk_modulus_gpa": 12.617, "shear_modulus_gpa": 6.399, "failures": [], "structure_from_the_learned_potential": {"cubic_cell_side_angstrom": 14.26, "positions_angstrom": {"As": [[8.386, 0.063, 6.527], [14.21, 12.774, 0.22], [13.785, 0.98, 14.184], [9.823, 8.009, 3.583], [5.356, 11.248, 7.937], [0.455, 4.795, 3.886], [10.422, 5.886, 0.406], [1.811, 9.205, 2.676], [11.022, 12.913, 12.953], [9.675, 3.198, 8.224], [10.733, 3.875, 3.362], [6.304, 5.625, 8.68], [3.957, 9.753, 5.275], [12.097, 9.472, 9.475], [8.424, 9.693, 0.941], [0.539, 1.335, 3.228], [4.077, 2.002, 4.385], [1.047, 4.558, 11.63], [5.12, 1.287, 11.054], [1.191, 10.019, 12.711], [4.448, 9.061, 12.484], [5.18, 13.04, 4.945], [12.855, 5.747, 9.9], [11.711, 11.665, 6.829], [12.401, 10.534, 2.171], [0.51, 6.245, 6.93], [12.683, 1.131, 7.698], [7.364, 11.894, 4.368], [10.408, 6.787, 7.253], [7.905, 13.328, 14.245], [9.09, 2.139, 0.097], [7.392, 2.881, 3.147], [1.904, 7.054, 14.184], [1.558, 12.289, 3.551], [9.08, 6.534, 10.833], [3.171, 1.712, 13.723], [3.691, 7.878, 7.772], [14.098, 12.043, 7.433], [3.379, 12.769, 10.15], [8.127, 8.614, 11.814]], "Se": [[2.069, 4.899, 5.652], [8.978, 7.891, 8.846], [2.564, 6.946, 2.251], [13.848, 13.808, 9.054], [1.129, 1.439, 12.395], [2.44, 2.777, 2.744], [1.253, 4.742, 14.053], [10.733, 10.221, 3.919], [5.98, 3.226, 8.408], [9.171, 2.435, 6.046], [10.978, 1.512, 9.365], [10.825, 11.463, 9.058], [8.652, 13.924, 4.184], [12.174, 4.962, 1.766], [4.522, 14.085, 12.929], [3.135, 10.234, 14.156], [6.682, 11.258, 0.349], [8.611, 4.983, 2.962], [2.974, 11.947, 7.92], [12.941, 4.037, 11.608], [4.883, 7.555, 5.712], [13.249, 6.357, 5.062], [12.035, 6.775, 13.042], [0.704, 12.348, 12.263], [11.476, 13.938, 6.172], [13.849, 4.377, 8.192], [8.074, 11.398, 6.543], [7.816, 2.268, 9.471], [6.851, 2.736, 0.805], [1.581, 9.13, 5.076], [6.786, 5.712, 11.016], [8.852, 13.348, 11.978], [2.037, 13.264, 1.331], [5.784, 12.338, 10.089], [10.386, 1.829, 2.105], [0.105, 10.263, 9.0], [13.409, 12.224, 3.646], [10.085, 9.962, 12.194], [4.274, 3.245, 12.214], [8.813, 7.794, 5.749], [5.054, 0.263, 3.025], [4.522, 10.181, 3.081], [12.268, 8.363, 7.325], [13.511, 2.796, 4.642], [13.669, 8.516, 2.188], [3.274, 0.892, 9.608], [2.732, 9.617, 10.872], [9.809, 4.1, 13.168], [11.878, 0.913, 12.724], [5.914, 0.323, 6.601], [3.991, 6.754, 13.04], [5.385, 3.991, 3.857], [0.575, 6.846, 10.775], [7.613, 7.777, 13.988], [11.607, 8.99, 13.726], [10.086, 12.809, 0.935], [3.915, 5.736, 8.842], [1.509, 14.252, 4.982], [7.555, 8.603, 2.923], [5.379, 9.047, 9.048]]}}, "structure_relaxed_by_dft": {"cubic_cell_side_angstrom": 14.271, "positions_angstrom": {"As": [[8.386, 0.084, 6.781], [0.01, 12.922, 0.261], [13.869, 1.122, 14.169], [9.905, 8.041, 3.465], [5.414, 11.138, 8.212], [0.398, 4.63, 3.827], [10.463, 5.959, 0.451], [1.61, 9.145, 2.676], [11.137, 13.0, 12.965], [9.838, 3.174, 8.208], [10.668, 3.783, 3.304], [6.252, 5.711, 8.666], [3.797, 9.751, 5.33], [11.911, 9.439, 9.353], [8.49, 9.74, 0.826], [0.507, 1.165, 3.269], [4.022, 2.089, 4.365], [1.054, 4.469, 11.594], [5.151, 1.384, 10.862], [1.234, 10.093, 12.812], [4.517, 9.107, 12.565], [5.082, 13.164, 4.984], [12.909, 5.841, 9.898], [12.156, 11.736, 6.76], [12.409, 10.621, 2.082], [0.518, 6.174, 6.83], [12.901, 1.117, 7.998], [7.086, 11.806, 4.409], [10.451, 6.853, 7.111], [7.967, 13.383, 14.213], [8.859, 2.267, 0.019], [7.294, 2.981, 3.145], [1.951, 7.031, 14.155], [1.64, 12.191, 3.519], [9.167, 6.574, 10.736], [3.212, 1.877, 13.559], [3.575, 7.922, 7.883], [0.111, 12.082, 7.941], [3.292, 12.893, 10.071], [8.271, 8.676, 11.708]], "Se": [[2.025, 4.725, 5.587], [9.025, 7.926, 8.736], [2.465, 6.917, 2.262], [13.727, 13.76, 9.548], [1.105, 1.554, 12.296], [2.361, 2.693, 2.697], [1.404, 4.679, 14.019], [10.675, 10.301, 3.771], [6.103, 3.285, 8.408], [9.105, 2.293, 6.091], [10.924, 1.37, 9.363], [10.839, 11.497, 8.766], [8.816, 13.464, 4.619], [12.177, 4.81, 1.712], [4.503, 14.206, 12.753], [3.173, 10.186, 0.016], [6.715, 11.359, 0.422], [8.62, 5.049, 2.954], [3.123, 11.756, 7.804], [12.936, 4.061, 11.559], [4.684, 7.533, 5.808], [13.236, 6.252, 4.992], [12.064, 6.8, 13.059], [0.86, 12.441, 12.367], [11.889, 14.023, 6.24], [13.828, 4.407, 8.176], [7.098, 10.584, 6.523], [7.942, 2.517, 9.599], [6.669, 2.923, 0.832], [1.43, 9.106, 5.092], [6.841, 5.826, 10.986], [8.974, 13.392, 11.949], [2.129, 13.283, 1.365], [5.682, 12.396, 10.251], [10.097, 1.778, 2.023], [0.019, 10.151, 9.319], [13.484, 12.194, 3.616], [10.205, 10.031, 12.151], [4.298, 3.351, 11.989], [8.856, 7.911, 5.632], [5.275, 0.421, 3.097], [4.517, 10.271, 3.196], [12.342, 8.373, 7.205], [13.437, 2.65, 4.609], [13.571, 8.504, 2.141], [3.294, 0.947, 9.382], [2.773, 9.678, 10.967], [9.71, 4.248, 13.199], [11.867, 1.041, 12.832], [5.935, 0.202, 6.795], [4.076, 6.775, 13.069], [5.297, 4.111, 3.909], [0.67, 6.823, 10.756], [7.693, 7.832, 13.884], [11.749, 9.044, 13.693], [10.098, 12.767, 0.899], [3.867, 5.793, 8.948], [1.574, 14.144, 5.005], [7.632, 8.535, 2.751], [5.405, 8.947, 9.199]]}}, "run_times": ["melt and quench on a learned NEP in LAMMPS, and an anneal on PET-MAD-S 1.6, 6 runs (100 atoms): 1,158 to 1,281 s each on 4 vCPUs (AMD EPYC).", "r²SCAN+rVV10 relaxation in VASP, 6 runs (100 atoms): 591 to 2,623 s each on 16 vCPUs (AMD EPYC, Intel Xeon).", "r²SCAN response to a field in VASP, 3 runs (100 atoms): 1,380 to 2,401 s each on 16 vCPUs (AMD EPYC, Intel Xeon).", "r²SCAN+rVV10 force constants in VASP, 3 runs (100 atoms): 415 to 450 s each on 16 vCPUs (AMD EPYC, Intel Xeon).", "r²SCAN+rVV10 elastic constants in VASP, 6 runs (100 atoms): 533 to 1,051 s each on 16 vCPUs (AMD EPYC, Intel Xeon).", "HSE06 levels in VASP, 4 runs (100 atoms): 165 to 238 s each on 16 vCPUs (AMD EPYC, Intel Xeon).", "r²SCAN optical spectrum in VASP, 4 runs (100 atoms): 398 to 748 s each on 16 vCPUs (AMD EPYC, Intel Xeon).", "r²SCAN response to a field in VASP, with no result: 75 s on 16 vCPUs (AMD EPYC)."]}